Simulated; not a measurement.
{"formula": "In2(CN2)3", "space_group": "R-3c", "property": "surface energy and band edges", "of": {"face": "(1 1 -2 0)", "termination": "CN4, with 2 C at 0.28 Å beneath it as cut"}, "method": {"name": "r²SCAN on a slab, with HSE06 for the band edges that are marked so", "program": "dft", "known_error": "In our tests on ten faces, ionisation energies were on average 0.4 eV off in HSE06 and 0.8 in r²SCAN, and up to 1.1 and 1.7 too low (MgO), and seven faces' affinities 0.3 and 0.4 eV off on average, and up to 0.9 and 1.2; the surface energy is untested."}, "notes": ["The band edges are the crystal's own, and leave out the face's states in the gap.", "The cut breaks 7.9 In–N (2.21 to 2.27 Å) bonds per nm², for the two new faces together.", "The slab is bare and stoichiometric. A learned potential (PET-OMat) chose its cut and starting positions, from which r²SCAN relaxed it, with its middle held. A reconstruction may have been missed.", "The remaining notes are on the crystal's structure and ground state.", "The gap in r²SCAN is typically 20 to 30% too narrow, by our tests."], "values": {"surface_energy_J_per_m2": 0.6, "ionisation_energy_eV": 7.24, "electron_affinity_eV": 4.6, "ionisation_energy_hse06_eV": 7.77, "electron_affinity_hse06_eV": 4.4, "gap_at_face_eV": 1.63, "filled_surface_states_above_valence_top_eV": 1.0, "tensile_surface_stress_averaged_over_directions_N_per_m": 1.0, "outer_atoms_move_out_from_slab_middle_A": {"C": -0.06, "N": -0.04}}, "structure": {"cell": {"a": 6.094, "c": 28.914}, "sites": [["In", "12c", 0, 0, 0.1638], ["C", "18e", 0.303, 0, 0.25], ["N", "36f", 0.0047, 0.3987, 0.9574]], "relaxed_in": "r²SCAN", "starting_structure": "a calculated one from the Alexandria database", "slab": {"atoms": 132, "thickness_A": 18.3, "surface_cell": {"a": 10.26, "b": 10.56, "gamma": 110.1}}}, "ground_state": {"method": "r²SCAN", "program": "dft", "energy_above_hull_meV_per_atom": 0, "magnetic_order": "none"}, "run_times": {"this_property": ["The learned potential PET-OMat, first guess at the structure, which DFT may not use (22 atoms): 11 s on 4 vCPUs (Intel Xeon).", "The learned potential PET-OMat, screening and relaxations of candidate slabs, 4 runs: from 2.9 min (at most 128 atoms, 1 face) to 9.6 min (at most 128 atoms, 12 faces) on 16 vCPUs, summing to 20 min.", "r²SCAN relaxation in a fixed cell, 6 runs (cell with vacuum): from 16 s (66 atoms, 6 k-points, 8 steps) to 59 s (132 atoms, 4 k-points, 5 steps) on 16 vCPUs, summing to 3.5 min.", "r²SCAN single point, 8 runs (cell with vacuum): from 10 s (44 atoms, 8 k-points) to 60 s (110 atoms, 8 k-points) on 16 vCPUs, summing to 3.5 min.", "r²SCAN single point, 4 runs: from 13 s (22 atoms, 32 k-points) to 32 s (44 atoms, 4 k-points, cell with vacuum) on 4 vCPUs (Intel Xeon), summing to 78 s.", "r²SCAN single point with band energies, 3 runs (cell with vacuum): from 39 s (66 atoms, 8 k-points, bands at 17 k-points) to 2.1 min (110 atoms, 8 k-points, bands at 14 k-points) on 16 vCPUs (Intel Xeon), summing to 4.7 min.", "r²SCAN single point with band energies, 2 runs (22 atoms, bands at 1 k-point): 9 s (25 k-points) and 11 s (32 k-points) on 4 vCPUs (Intel Xeon).", "HSE06 single point with band energies (22 atoms, 32 k-points, bands at 1 k-point): 23 s on 16 vCPUs (AMD EPYC).", "HSE06 single point, 3 runs (4 k-points, cell with vacuum): from 34 s (44 atoms) to 4.0 min (88 atoms) on 16 vCPUs, summing to 5.3 min.", "Together these used 10 vCPU-hours.", "These runs were for 3 cuts of its faces together."]}}